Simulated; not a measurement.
{"formula": "Hg5In4Cl4", "space_group": "C2/m", "property": "relaxed structure and formation energy", "method": {"name": "r²SCAN+rVV10", "program": "dft"}, "notes": ["A learned potential took the relaxation's first steps, and DFT finished it. No distortion of lower symmetry was looked for, except any that an order of spins or orbitals brings, so the crystal may be unstable against one.", "The values with spin–orbit coupling rest on a further run, with no atom moved. All the others leave it out.", "The hull is built from a list of measured and predicted phases of these elements, in the same method. Most of those were relaxed by a learned potential and then loosely by DFT, which in a few left the potential's cell as it was.", "The states at the Fermi level are averaged over about 0.1 eV.", "A label such as Hg1 counts that element's sites, in the structure's order.", "The formation energy is relative to solid Hg, fcc In and Cl₂ molecules.", "Our list of phases has no other structure of this formula, so none was compared."], "structure": {"cell": {"a": 15.611, "b": 3.875, "c": 13.095, "beta": 115.7}, "sites": [["Hg", "2a", 0, 0, 0], ["Hg", "4i", 0.3448, 0, 0.0376], ["Hg", "4i", 0.3699, 0, 0.8212], ["In", "4i", 0.1263, 0, 0.3538], ["In", "4i", 0.305, 0, 0.2403], ["Cl", "4i", 0.0555, 0, 0.6707], ["Cl", "4i", 0.3435, 0, 0.4846]], "relaxed_in": "r²SCAN+rVV10", "before_relaxation": {"source": "a calculated one from the Alexandria database", "space_group": "C2/m", "cell": {"a": 17.123, "b": 4.298, "c": 13.774, "beta": 120.79}, "sites": [["Hg", "2a", 0, 0, 0], ["Hg", "4i", 0.34, 0, 0.0261], ["Hg", "4i", 0.3669, 0, 0.8021], ["In", "4i", 0.1159, 0, 0.3694], ["In", "4i", 0.3003, 0, 0.2408], ["Cl", "4i", 0.0778, 0, 0.6964], ["Cl", "4i", 0.3334, 0, 0.4676]]}}, "values": {"formation_energy_eV_per_atom": -0.566, "energy_above_hull_meV_per_atom": 61, "cohesive_energy_eV_per_atom": 2.07, "band_gap_eV": 0.0, "states_at_fermi_level_per_eV_per_atom": 0.15, "unenhanced_sommerfeld_coefficient_mJ_per_K2_per_mol_of_atoms": 0.36, "density_g_per_cm3": 7.46, "volume_Å3_per_atom": 27.45, "magnetic_order": "none", "formation_energy_with_spin_orbit_eV_per_atom": -0.559, "band_gap_with_spin_orbit_eV": 0.0, "states_at_fermi_level_with_spin_orbit_per_eV_per_atom": 0.17, "dimensions_of_bonding": 3, "is_polar": false, "nearest_neighbours_Å": {"In–Cl": 2.72, "Hg–In": 2.98, "Hg–Hg": 3.02}, "neighbours": {"Hg1": "8 Hg (4 at 3.04 and 4 at 3.30 Å) [distorted cube]", "Hg2": "1 In at 2.98 Å and 5 Hg (1 at 3.02, 2 at 3.30 and 2 at 3.31 Å)", "Hg3": "4 In (2 at 3.02 and 2 at 3.15 Å) and 3 Hg (1 at 3.02 and 2 at 3.04 Å)", "In1": "4 Cl (1 at 2.72, 2 at 2.75 and 1 at 3.06 Å) and 2 Hg at 3.02 Å [InCl₄, all to one side, with angles of 78, 85, 89 and 156°]", "In2": "3 Cl (2 at 2.77 and 1 at 2.99 Å) and 3 Hg (1 at 2.98 and 2 at 3.15 Å)", "Cl1": "3 In (1 at 2.72 and 2 at 2.77 Å)", "Cl2": "4 In (2 at 2.75, 1 at 2.99 and 1 at 3.06 Å)"}, "shortest_distances_of_other_pairs_Å": {"In–In": 3.69}, "lowest_mixture_of_other_formulas": [{"formula": "In7Cl9", "space_group": "Pa-3", "share_of_atoms": 0.547, "formation_energy_eV_per_atom": -1.137, "structure_is_from": "the Materials Project"}, {"formula": "Hg15In", "space_group": "P4/mmm", "share_of_atoms": 0.361, "formation_energy_eV_per_atom": -0.006, "structure_is_by_analogy": true}, {"formula": "HgIn", "space_group": "R-3m", "share_of_atoms": 0.092, "formation_energy_eV_per_atom": -0.027, "structure_is_from": "the Materials Project"}], "energy_above_that_mixture_meV_per_atom": 61}, "notes_on_the_results": {"notes": ["Through its 4 Cl, In1 shares edges with 2 In, and corners with 7 In (In–Cl–In 75 to 135°). Through its 3 Cl, In2 shares corners with 7 In (In–Cl–In 75 to 135°). That count leaves out Hg.", "No lower state came from starting with parallel spins.", "Its electrons could fill whole bands, but these overlap the next by at least 0.87 eV."], "on_the_method": {"known_error": "On compounds with a large volume per atom in our tests, it missed measured formation enthalpies by 0.06 eV per atom and volumes by 1.7% on average. Its competing phases and elements may have used any of our builds. Put on one zero, their energies agreed within 0.13 meV per atom in nine of ten, but about one magnetic run in fifty ended in another state."}}, "run_times": {"relaxation_and_ground_state": ["The learned potential PET-MAD, first guess at the structure, which DFT may not use (13 atoms): 9 s on 4 vCPUs (AMD EPYC).", "r²SCAN+rVV10 single point, 4 runs (13 atoms): from 8 s (108 k-points, light settings) to 15 s (108 k-points, spin-polarised, light settings) on 16 vCPUs (Intel Xeon), summing to 45 s.", "r²SCAN+rVV10 relaxation, 3 runs (13 atoms): from 34 s (120 k-points, 9 steps) to 66 s (300 k-points, 5 steps) on 16 vCPUs (Intel Xeon), summing to 2.5 min.", "r²SCAN+rVV10 single point with band energies (13 atoms, 144 k-points, bands at 232 k-points): 21 s on 16 vCPUs (Intel Xeon).", "r²SCAN+rVV10 single point with density of states (13 atoms, 54 k-points, 432-point k-mesh for the density of states): 25 s on 16 vCPUs (Intel Xeon).", "r²SCAN+rVV10+SOC single point with density of states (13 atoms, 54 k-points, 432-point k-mesh for the density of states): 30 s on 16 vCPUs (AMD EPYC).", "Together these used 73 vCPU-minutes."]}}